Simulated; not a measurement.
{"formula": "Pd2PtTe2", "space_group": "Ibam", "property": "orbital make-up of the electronic states", "method": {"name": "r²SCAN, with Löwdin's projections of the states", "program": "our DFT code", "known_error": "In our tests on 61 crystals, our DFT code and VASP agreed within 0.05 eV on a centre and 1 point on a share nine times in ten, but another choice of orbitals often changes a share by 10 to 60% of itself, and typically moves a centre by 0.1 eV, or by 0.3 for an early metal's d and 0.7 for a metal's p."}, "notes": ["Our DFT code projects the states on free atoms' orbitals, made orthogonal by Löwdin's method, and our own script averages over energy, so counts and shares are approximate.", "A shell's centre is the mean energy of the middle 80% of its filled states, over all its element's atoms, and its marks are the means around their 10% and 90% points. Its count includes its share of the bonds, so a formally empty shell has one too.", "Energies are from the Fermi level, and states are counted down to −12 eV, or −17 for Te 5s and Te 5p. A shell may have gaps between its marks, so its centre is a mean and needn't be a level. Weight in a distant band can pull a mark far out, and the centre too.", "Densities of states are of both spins, and are converged to about 5%, except beside narrow peaks and in dips. Those at the Fermi level are averaged over about 0.1 eV, so beside a steep edge they take in its tail.", "The rest of the states lies in shells that aren't named, such as most elements' outer s, or in no orbital, as between the atoms. Most metals' empty p shells aren't projected on, so their neighbours' counts and shares take in part of that weight.", "These states are calculated without spin–orbit coupling, which would split Pt 5d and Te 5p."], "structure": {"cell": {"a": 6.537, "b": 11.082, "c": 5.54}, "sites": [["Pd", "8j", 0.1431, 0.3909, 0], ["Pt", "4a", 0, 0, 0.25], ["Te", "8j", 0.2468, 0.1486, 0]], "relaxed_in": "r²SCAN", "starting_structure": "a calculated one from the Alexandria database"}, "values": {"filled_shells": {"Pd 4d": {"electrons_per_atom": 9.3, "centre_eV": -2.97, "lower_mark_eV": -5.0, "upper_mark_eV": -1.5}, "Pt 5d": {"electrons_per_atom": 8.9, "centre_eV": -3.84, "lower_mark_eV": -6.1, "upper_mark_eV": -1.6}, "Te 5s": {"electrons_per_atom": 1.8, "centre_eV": -12.33, "lower_mark_eV": -13.4, "upper_mark_eV": -5.1}, "Te 5p": {"electrons_per_atom": 4.0, "centre_eV": -4.59, "lower_mark_eV": -6.8, "upper_mark_eV": -0.9}}, "states_at_the_fermi_level_per_eV_per_atom": 0.66, "mean_states_per_eV_per_atom_in_ranges_from_the_fermi_level": {"−1.5 to 0 eV": 0.54, "−0.3 to 0 eV": 0.61, "0 to 0.3 eV": 0.53, "0 to 1.5 eV": 0.48}, "shares_at_the_fermi_level_percent": {"Te 5p": 40, "Pd 4d": 29, "Pt 5d": 19, "Te 5s": 4, "the rest": 7}, "states_at_the_fermi_level_per_eV_per_atom_of_its_element": {"Pd 4d": 0.48, "Pt 5d": 0.64, "Te 5s": 0.068, "Te 5p": 0.66}}, "ground_state": {"method": "r²SCAN", "program": "our DFT code", "energy_above_hull_meV_per_atom": 78, "magnetic_order": "none"}, "notes_on_the_results": {"notes": ["Within 1.5 eV of the Fermi level the density of states, per eV and atom and averaged over about 0.1 eV, is highest (0.88) at the lower end of that range. Within 1.5 eV of the Fermi level it is lowest (0.30) at the upper end of that range."]}, "run_times": {"this_property": ["Our DFT code, r²SCAN single point with density of states (10 atoms, 7×7×7 k-mesh, 13×13×13 k-mesh for the density of states): 26 s on 16 vCPUs (AMD EPYC)."]}}